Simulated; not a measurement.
{"material": "amorphous SiO₂/largely crystalline HfO₂ with an oxide layer of 50% Ca and 50% Nb, at 3.6×10¹⁴ cations/cm²", "family": "thinner and thicker dipole layers between amorphous silica and largely crystalline hafnia", "design": {"dopant": "Ca", "codopant": "Nb", "share": 50, "cations": 4}, "added_cations_1e14_per_cm2": {"Ca": 1.81, "Nb": 1.81}, "method": "Learned potentials made this structure. NEP89 quenched the two films, and PET-MAD relaxed them, and then, with every mass set to 25 u, melted the middle of the stack at 5000 K, held it at 3200 K for 4.5 ps, cooled it to 1400 K in 9 ps and then to 100 K, and relaxed it. r²SCAN at 500 eV (PAW, Γ point, dipole correction) then relaxed it for up to 12 steps, towards 0.12 eV/Å. Atoms tagged 0 stayed where the potentials put them, and those tagged 2 moved as one body. The undoped stacks' and crystalline oxides' values were calculated beforehand in the DFT code, with the same PAW files. A threshold shift is the vacuum step of a blank, which is the same stack with a layer of HfO₂, less this stack's. The blank's layer has as many cations as this one. What HSE06 adds to the blank is taken from a blank with eight. No cell was tested for whether bonds still join the silica to the hafnia.", "check_against_measurements": "At this dose the method failed its check. With La, Al and Y, mean shifts from the blank were 0.165 V off, where predicting no shift gives 0.166, though the three came out in the measured order. From the stack with no layer, which wasn't the check's zero, they were 0.05 V off. The measured values were interpolated or scaled from other doses, and the other elements and quantities are unchecked at this one. No measured shift was compared for Ca. No measured shift was compared for Nb.", "limits": "There is no silicon channel, gate metal or fixed charge, and the layer was put at the interface by hand. The potentials have no explicit long-range electrostatics. PET-MAD's energies favour large dipoles more than r²SCAN's do, so it probably exaggerates differences between layers. The slab's free faces can set its gap. The melt's height is fixed by an assumed volume for each oxide, which the added thickness mostly repeats.", "note": "This is one small glass. Its step scatters from glass to glass by 0.6 to 1.2 V, depending on the layer, so only the mean of many is a prediction. A state's shares are as the DFT code divides it among the atoms, and another division would give other shares.", "zero_of_the_shifts": "The blank only adds HfO₂ to HfO₂, which should shift nothing, yet its vacuum step lies 0.21 ± 0.05 V from that of the stack with no layer, for an unknown cause. So the zero of these shifts is unsure by about that much, and those from the blank were mostly more negative than the measured ones.", "threshold_shift_of_all_cells_V": {"mean": -0.224, "standard_error": 0.067, "cells": 128, "mean_from_the_stack_with_no_layer": -0.011}, "r2SCAN": {"vacuum_step_hafnia_less_silica_eV": 0.24, "slab_gap_eV": 3.026, "highest_filled_state_shares": {"O": 0.95, "Si": 0.0, "Hf": 0.05, "Ca": 0.0, "Nb": 0.0}, "lowest_empty_state_shares": {"O": 0.54, "Si": 0.4, "Hf": 0.0, "Ca": 0.0, "Nb": 0.05}, "threshold_shift_V": -1.198, "largest_force_left_eV_per_angstrom": 0.088, "dopants": {"Ca": {"effective_coordination_number": 5.04, "oxygen_bond_angstrom": 2.363, "share_of_its_oxygens_on_Si": 0.27, "share_of_its_oxygens_on_Hf": 0.64}, "Nb": {"effective_coordination_number": 4.35, "oxygen_bond_angstrom": 1.902, "share_of_its_oxygens_on_Si": 0.22, "share_of_its_oxygens_on_Hf": 0.67}}, "Si_O_Si_bridges": 42, "oxygens_on_one_Si": 11, "O_O_bonds": 0}, "structure_from_the_learned_potentials": {"cell_angstrom": [10.5, 10.5, 28.0], "elements": "O O O Si O O Si Si O O O O O O Si O O Si Si O O O Si O O Si Si Si Si O O O Si Si O O O O O O O O O Si O Si O O O O O O Si Si Si O Si O Si O Si O O Si O Si Si O O O O O O O Hf O O O Hf O O O Hf O O O O Hf Hf Hf O Hf Hf Hf O Hf Hf O Hf O Hf Hf O O O Hf Hf O O O O O Hf O O O Hf O O O Hf Hf O Hf O Hf Hf O O O O O O O O O Hf O O O O O O O O Ca Ca O O O Nb O O O Nb", "tags": "00101011101100111000011000001111010101111000110011001100011111110000110021212221121112122211212111211121221221111212221222212111111222112222121211111111111", "positions_angstrom": [[1.993, 1.491, 8.884], [4.124, 2.274, 7.487], [0.725, 9.358, 12.379], [9.264, 4.665, 5.962], [9.088, 7.992, 11.582], [5.684, 2.677, 5.455], [6.169, 10.332, 8.826], [3.846, 3.94, 11.127], [9.981, 1.048, 11.223], [8.797, 4.752, 7.517], [6.385, 7.516, 12.024], [0.913, 5.693, 9.693], [2.145, 7.383, 7.947], [10.11, 0.345, 8.639], [6.368, 5.451, 10.513], [6.174, 8.095, 15.668], [3.549, 3.66, 9.588], [0.971, 0.713, 7.876], [4.201, 2.12, 5.881], [4.209, 0.537, 5.519], [8.827, 8.846, 5.972], [3.624, 6.288, 16.878], [9.636, 1.435, 9.777], [0.707, 1.694, 6.593], [6.186, 9.282, 5.952], [2.077, 8.446, 6.714], [9.853, 7.606, 6.282], [4.667, 9.713, 6.34], [6.146, 1.898, 11.242], [3.675, 8.909, 16.703], [8.34, 6.91, 13.915], [6.659, 4.358, 9.343], [0.854, 7.152, 8.911], [8.506, 4.066, 12.055], [7.365, 2.613, 7.586], [4.982, 5.1, 11.331], [4.688, 10.034, 7.928], [4.022, 7.892, 11.084], [2.376, 4.468, 11.698], [0.719, 8.263, 10.063], [1.607, 10.174, 15.788], [10.065, 7.369, 7.908], [2.804, 2.816, 5.308], [7.881, 3.848, 8.504], [6.201, 1.258, 9.709], [7.22, 0.321, 13.515], [1.689, 9.894, 7.319], [1.978, 3.761, 7.585], [0.8, 6.595, 12.126], [6.096, 6.776, 9.659], [3.549, 8.567, 6.039], [7.71, 10.076, 7.975], [2.565, 8.837, 15.51], [0.914, 5.198, 11.264], [2.926, 2.761, 8.454], [8.186, 3.61, 5.289], [1.425, 3.113, 6.2], [6.188, 9.284, 10.029], [7.878, 7.757, 12.616], [7.458, 2.866, 11.524], [5.504, 7.965, 10.634], [7.72, 5.382, 11.431], [4.696, 2.612, 11.583], [0.239, 8.054, 11.589], [9.304, 6.249, 5.546], [7.235, 2.443, 5.964], [7.643, 9.903, 6.365], [7.726, 0.898, 5.673], [9.03, 2.85, 9.348], [10.097, 4.242, 11.542], [0.268, 4.088, 5.629], [0.856, 7.983, 5.731], [8.2, 4.831, 22.658], [9.454, 8.554, 19.084], [1.656, 3.078, 22.282], [8.564, 4.078, 13.645], [8.198, 1.332, 22.654], [0.184, 10.08, 20.897], [9.571, 8.329, 21.183], [9.496, 1.338, 19.068], [4.377, 4.414, 18.94], [0.182, 3.081, 20.895], [3.468, 10.014, 18.472], [0.994, 1.568, 14.02], [4.928, 5.2, 14.547], [2.907, 10.086, 20.699], [0.241, 6.851, 17.953], [1.657, 10.079, 22.284], [1.657, 6.578, 22.278], [6.907, 6.579, 22.286], [1.191, 2.014, 17.459], [10.067, 3.047, 18.256], [4.323, 8.331, 21.181], [0.255, 8.858, 17.371], [2.951, 8.331, 22.65], [7.74, 10.039, 18.63], [5.304, 7.69, 17.434], [5.763, 9.901, 17.77], [6.904, 3.079, 22.283], [9.788, 9.577, 14.583], [8.698, 6.708, 18.53], [9.122, 5.02, 15.299], [0.508, 1.33, 22.71], [4.234, 8.306, 19.113], [2.951, 4.829, 22.649], [9.57, 1.329, 21.183], [5.792, 1.113, 16.647], [5.76, 8.333, 22.711], [5.433, 3.078, 20.893], [8.803, 9.605, 16.928], [5.714, 3.127, 16.606], [3.152, 8.569, 14.097], [2.963, 3.167, 18.562], [2.909, 6.581, 20.695], [1.54, 9.742, 18.43], [5.435, 6.581, 20.896], [4.318, 1.329, 21.183], [0.51, 4.832, 22.708], [7.082, 7.963, 18.492], [8.158, 10.08, 20.7], [6.906, 10.08, 22.283], [9.569, 4.83, 21.183], [8.201, 8.329, 22.656], [2.056, 1.662, 15.783], [0.51, 8.327, 22.709], [1.638, 5.779, 16.94], [8.038, 8.408, 15.405], [7.094, 1.424, 18.144], [6.15, 5.724, 17.278], [9.065, 4.759, 19.038], [9.015, 3.58, 16.648], [8.157, 6.58, 20.7], [0.185, 6.579, 20.889], [5.759, 4.829, 22.708], [1.276, 4.36, 18.451], [8.657, 6.722, 16.431], [4.322, 4.829, 21.179], [5.757, 1.329, 22.709], [2.904, 3.075, 20.696], [2.95, 1.331, 22.658], [0.544, 5.1, 15.435], [8.155, 3.083, 20.699], [2.996, 3.734, 16.464], [5.437, 10.08, 20.89], [8.614, 1.104, 13.376], [6.691, 3.599, 18.752], [4.2, 6.98, 13.137], [3.785, 1.051, 16.459], [1.432, 7.739, 16.039], [6.664, 0.461, 15.002], [4.796, 4.782, 16.272], [7.542, 9.204, 13.398], [4.007, 1.424, 19.042], [6.219, 0.7, 12.322], [10.34, 0.276, 13.331]]}, "structure_after_r2SCAN": {"cell_angstrom": [10.5, 10.5, 28.0], "elements": "O O O Si O O Si Si O O O O O O Si O O Si Si O O O Si O O Si Si Si Si O O O Si Si O O O O O O O O O Si O Si O O O O O O Si Si Si O Si O Si O Si O O Si O Si Si O O O O O O O Hf O O O Hf O O O Hf O O O O Hf Hf Hf O Hf Hf Hf O Hf Hf O Hf O Hf Hf O O O Hf Hf O O O O O Hf O O O Hf O O O Hf Hf O Hf O Hf Hf O O O O O O O O O Hf O O O O O O O O Ca Ca O O O Nb O O O Nb", "tags": "00101011101100111000011000001111010101111000110011001100011111110000110021212221121112122211212111211121221221111212221222212111111222112222121211111111111", "positions_angstrom": [[1.993, 1.491, 8.884], [4.124, 2.274, 7.487], [0.709, 9.406, 12.404], [9.264, 4.665, 5.962], [9.052, 8.124, 11.683], [5.684, 2.677, 5.455], [6.161, 10.345, 8.843], [3.81, 3.977, 11.123], [9.884, 1.025, 11.233], [8.797, 4.752, 7.517], [6.39, 7.6, 12.073], [0.9, 5.699, 9.685], [2.145, 7.383, 7.947], [10.11, 0.345, 8.639], [6.336, 5.476, 10.492], [5.981, 8.252, 15.736], [3.542, 3.673, 9.578], [0.971, 0.713, 7.876], [4.201, 2.12, 5.881], [4.209, 0.537, 5.519], [8.827, 8.846, 5.972], [3.386, 6.483, 17.045], [9.6, 1.423, 9.78], [0.707, 1.694, 6.593], [6.186, 9.282, 5.952], [2.077, 8.446, 6.714], [9.853, 7.606, 6.282], [4.667, 9.713, 6.34], [6.107, 1.94, 11.241], [3.487, 9.111, 16.818], [8.243, 7.017, 14.004], [6.651, 4.423, 9.287], [0.854, 7.152, 8.911], [8.458, 4.128, 12.059], [7.365, 2.613, 7.586], [4.965, 5.11, 11.309], [4.688, 10.034, 7.928], [4.014, 7.995, 11.228], [2.325, 4.472, 11.671], [0.67, 8.264, 10.063], [1.395, 10.335, 15.928], [10.065, 7.369, 7.908], [2.804, 2.816, 5.308], [7.881, 3.848, 8.504], [6.18, 1.281, 9.705], [7.126, 0.442, 13.58], [1.689, 9.894, 7.319], [1.978, 3.761, 7.585], [0.723, 6.624, 12.113], [6.017, 6.829, 9.704], [3.549, 8.567, 6.039], [7.71, 10.076, 7.975], [2.343, 8.995, 15.662], [0.871, 5.225, 11.268], [2.926, 2.761, 8.454], [8.186, 3.61, 5.289], [1.425, 3.113, 6.2], [6.17, 9.308, 10.045], [7.841, 7.901, 12.716], [7.404, 2.928, 11.515], [5.479, 8.014, 10.712], [7.698, 5.432, 11.387], [4.648, 2.637, 11.579], [0.208, 8.111, 11.611], [9.304, 6.249, 5.546], [7.235, 2.443, 5.964], [7.643, 9.903, 6.365], [7.726, 0.898, 5.673], [9.018, 2.848, 9.343], [10.052, 4.267, 11.534], [0.268, 4.088, 5.629], [0.856, 7.983, 5.731], [7.9, 4.992, 22.786], [9.213, 8.727, 19.198], [1.356, 3.239, 22.41], [8.492, 4.195, 13.645], [7.898, 1.493, 22.782], [-0.115, 10.24, 21.025], [9.271, 8.489, 21.311], [9.223, 1.458, 19.174], [4.088, 4.57, 19.06], [-0.117, 3.241, 21.023], [3.258, 10.193, 18.604], [0.872, 1.637, 14.076], [4.711, 5.408, 14.714], [2.608, 10.247, 20.827], [-0.022, 6.984, 18.082], [1.357, 10.24, 22.412], [1.357, 6.739, 22.406], [6.608, 6.74, 22.414], [0.942, 2.166, 17.564], [9.799, 3.19, 18.353], [4.023, 8.492, 21.308], [0.043, 9.006, 17.538], [2.651, 8.492, 22.778], [7.557, 10.257, 18.725], [5.096, 7.892, 17.552], [5.558, 10.126, 17.873], [6.604, 3.239, 22.411], [9.689, 9.611, 14.612], [8.453, 6.85, 18.643], [8.973, 5.162, 15.333], [0.208, 1.491, 22.838], [4.031, 8.486, 19.228], [2.651, 4.989, 22.776], [9.271, 1.49, 21.311], [5.596, 1.298, 16.694], [5.46, 8.494, 22.838], [5.133, 3.239, 21.02], [8.609, 9.756, 16.987], [5.447, 3.307, 16.749], [2.918, 8.71, 14.245], [2.682, 3.319, 18.702], [2.61, 6.742, 20.822], [1.336, 9.899, 18.557], [5.135, 6.742, 21.024], [4.018, 1.489, 21.311], [0.21, 4.993, 22.836], [6.886, 8.173, 18.556], [7.859, 10.24, 20.827], [6.606, 10.24, 22.41], [9.269, 4.99, 21.311], [7.901, 8.49, 22.784], [1.832, 1.814, 15.897], [0.21, 8.487, 22.837], [1.413, 5.925, 17.081], [7.864, 8.496, 15.538], [6.908, 1.635, 18.168], [5.897, 5.915, 17.462], [8.766, 4.89, 19.129], [8.878, 3.724, 16.678], [7.858, 6.74, 20.828], [-0.115, 6.74, 21.016], [5.459, 4.99, 22.835], [0.983, 4.499, 18.574], [8.415, 6.797, 16.532], [4.022, 4.99, 21.306], [5.457, 1.49, 22.837], [2.604, 3.236, 20.823], [2.65, 1.492, 22.786], [0.368, 5.334, 15.504], [7.855, 3.244, 20.826], [2.73, 3.948, 16.604], [5.137, 10.241, 21.018], [8.546, 1.165, 13.422], [6.395, 3.748, 18.919], [4.276, 7.31, 13.398], [3.577, 1.264, 16.557], [1.237, 7.899, 16.227], [6.47, 0.705, 15.008], [4.545, 4.971, 16.44], [7.407, 9.308, 13.524], [3.748, 1.599, 19.174], [6.18, 0.742, 12.313], [10.271, 0.301, 13.381]]}, "run_times": ["melt and quench of 2 cells with the learned potential PET-MAD, 64 runs (155 atoms): 2,238 to 5,243 s each on 4 vCPUs (AMD EPYC, Intel Xeon).", "r²SCAN relaxation, 128 runs (155 atoms): 98 to 640 s each on 16 vCPUs (AMD EPYC, Intel Xeon).", "HSE06 single point, 4 runs (155 atoms): 400 to 647 s each on 16 vCPUs (AMD EPYC)."]}